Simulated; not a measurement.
{"formula": "V2WCr6", "space_group": "R-3", "property": "relaxed structure and formation energy", "method": {"name": "r²SCAN", "program": "dft", "known_error": "On magnetic metals in our tests, it missed measured formation enthalpies by 0.08 eV per atom and volumes by 2% on average. Its competing phases and elements may have used any of our builds. Put on one zero, their energies agreed within 0.13 meV per atom in nine of ten, but about one magnetic run in fifty ended in another state."}, "notes": ["A learned potential took the relaxation's first steps, and DFT finished it. No distortion of lower symmetry was looked for, except any that an order of spins or orbitals brings, so the crystal may be unstable against one.", "The values with spin–orbit coupling rest on a further run, with no atom moved and the spins started along c. All the others leave it out.", "The hull is built from a list of measured and predicted phases of these elements, in the same method. Most of those were relaxed by a learned potential and then loosely by DFT, which in a few left the potential's cell as it was.", "In our tests the cohesive energies of 22 transition metals missed by 0.4 eV per atom on average, and a compound carries its elements' errors in proportion.", "The states at the Fermi level are averaged over about 0.1 eV.", "The formation energy is relative to bcc V, bcc W and antiferromagnetic bcc Cr.", "Our list of phases has no other structure of this formula, so none was compared.", "r²SCAN puts the magnetic metals Cr, Fe and Co too low in energy beside many of their compounds, so one that has been made can seem unstable, most of all where that element is among its competing phases. In our tests, the formation energies of CoSb, Co₂P, Zr₂Co, HfCo₂, FeGe, FeSi and Cr₃Si lay about 0.1 to 0.2 eV per atom above measured ones, but those of Pt's alloys with Cr or Fe (CrPt₃, FePt, FePt₃ and Fe₃Pt) lay about as far below.", "r²SCAN can give a metal moments that are too large, or that the real one lacks, and can choose the wrong order."], "values": {"formation_energy_eV_per_atom": 0.08, "energy_above_hull_meV_per_atom": 100, "cohesive_energy_eV_per_atom": 4.17, "band_gap_eV": 0.0, "states_at_fermi_level_per_eV_per_atom": 0.75, "unenhanced_sommerfeld_coefficient_mJ_per_K2_per_mol_of_atoms": 1.76, "density_g_per_cm3": 8.37, "volume_Å3_per_atom": 13.17, "magnetic_order": "antiferromagnetic", "kind_of_order_is_decided_in_this_method": true, "net_moment_μB_per_formula_unit": 0.0, "formation_energy_with_spin_orbit_eV_per_atom": 0.084, "band_gap_with_spin_orbit_eV": 0.0, "states_at_fermi_level_with_spin_orbit_per_eV_per_atom": 0.75, "dimensions_of_bonding": 3, "is_polar": false, "nearest_neighbours_Å": {"V–Cr": 2.56, "V–W": 2.57}, "neighbours": {"V": "12 Cr (6 at 2.56 to 2.58 and 6 at 2.97 to 2.98 Å), 1 W at 2.57 Å and 1 V at 2.59 Å", "W": "2 V at 2.57 Å and 12 Cr (6 at 2.58 and 6 at 2.98 Å)", "Cr": "4 V (2 at 2.56 to 2.58 and 2 at 2.97 to 2.98 Å), 8 Cr (5 at 2.57 to 2.61 and 3 at 2.95 to 2.98 Å) and 2 W at 2.58 and 2.98 Å"}, "lowest_mixture_of_other_formulas": [{"formula": "Cr", "share_of_atoms": 0.667}, {"formula": "V2W", "space_group": "P-3m1", "share_of_atoms": 0.333, "formation_energy_eV_per_atom": -0.06, "structure_is_from": "Alexandria"}], "energy_above_that_mixture_meV_per_atom": 100}, "structure": {"cell": {"a": 7.288, "c": 7.73}, "sites": [["V", "6c", 0, 0, 0.3324], ["W", "3a", 0, 0, 0], ["Cr", "18f", 0.0017, 0.3355, 0.1103]], "relaxed_in": "r²SCAN", "before_relaxation": {"source": "a calculated one from the Alexandria database", "space_group": "R-3", "cell": {"a": 7.153, "c": 7.613}, "sites": [["V", "6c", 0, 0, 0.3358], ["W", "3a", 0, 0, 0], ["Cr", "18f", 0.0011, 0.3366, 0.1129]]}}, "run_times": {"relaxation_and_ground_state": ["The learned potential PET-OMat, first guess at the structure, which DFT may not use (9 atoms): 7 s on 4 vCPUs (Intel Xeon).", "r²SCAN single point, 16 runs (9 atoms): from 11 s (275 k-points, light settings) to 69 s (275 k-points, spin-polarised, light settings) on 4 vCPUs (Intel Xeon), summing to 7.2 min.", "r²SCAN single point, 19 runs (spin-polarised): from 7 s (9 atoms, 275 k-points, light settings) to 49 s (18 atoms, 162 k-points, light settings) on 16 vCPUs, summing to 5.7 min.", "r²SCAN relaxation, 5 runs: from 7 s (9 atoms, 320 k-points, 7 steps) to 17 s (18 atoms, 162 k-points, spin-polarised, 7 steps) on 16 vCPUs, summing to 59 s.", "r²SCAN single point with band energies (18 atoms, 448 k-points, bands at 172 k-points, spin-polarised): 35 s on 16 vCPUs (AMD EPYC).", "r²SCAN single point with density of states (18 atoms, 80 k-points, 640-point k-mesh for the density of states, spin-polarised): 23 s on 16 vCPUs (Intel Xeon).", "r²SCAN+SOC single point with density of states (18 atoms, 80 k-points, 640-point k-mesh for the density of states): 68 s on 16 vCPUs (AMD EPYC).", "Together these used 2.8 vCPU-hours."]}}